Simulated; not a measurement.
{"series": "Responses to fields and strains: GaN with n Ca on cation sites and n Ti on cation sites, in a cell of 48 formula units, as a film at +2% strain", "what_changes": "the number n", "about": "These values are gathered from the members' own records, and the series may have further members that aren't given here. A pair of members is compared in the methods that have both. The methods disagree on it if two put it in opposite orders, each by more than any stated margin, and it's otherwise too close to tell if one is within that margin. Signs are counted likewise. A percentage is null where the mean size is within the margin. Agreement between methods doesn't show that they're right.", "quantities": [{"quantity": "the wurtzite phase's static permittivity along c", "methods_and_checks": ["DFT, for one domain at 0 K, from structures that the learned potential PET-MAD proposed. Each functional has its own relaxations. Against measurements, the static permittivity of stress-free cells in r²SCAN+rVV10 had errors of +0 to +1% (2 values) in GaN."], "members": [{"member": "n = 0 (Ga48N48)", "r²SCAN+rVV10": 10.78, "r²SCAN": 10.85, "PBEsol": 11.48, "LDA": 10.97}, {"member": "n = 4 (Ga40Ca4Ti4N48)", "r²SCAN+rVV10": 13.31, "r²SCAN": 13.4, "PBEsol": 14.3, "LDA": 13.78}, {"member": "n = 8 (Ga32Ca8Ti8N48)", "r²SCAN+rVV10": 14.31, "r²SCAN": 14.53, "PBEsol": 15.41, "LDA": 14.87}], "agreement": {"margin": 0.05, "all methods": {"on_each_member's_sign": {"agree": 3, "disagree": 0}, "on_each_pair's_order": {"agree": 3, "disagree": 0}}, "r²SCAN against r²SCAN+rVV10": {"on_each_member's_sign": {"agree": 3, "disagree": 0}, "on_each_pair's_order": {"agree": 3, "disagree": 0}, "mean_difference": 0.127, "mean_absolute_difference_as_percent_of_the_mean_size": 1.0, "mean_absolute_difference_in_changes_between_members_as_percent_of_their_mean_size": 4.2}, "PBEsol against r²SCAN+rVV10": {"on_each_member's_sign": {"agree": 3, "disagree": 0}, "on_each_pair's_order": {"agree": 3, "disagree": 0}, "mean_difference": 0.93, "mean_absolute_difference_as_percent_of_the_mean_size": 7.3, "mean_absolute_difference_in_changes_between_members_as_percent_of_their_mean_size": 11.3}, "LDA against r²SCAN+rVV10": {"on_each_member's_sign": {"agree": 3, "disagree": 0}, "on_each_pair's_order": {"agree": 3, "disagree": 0}, "mean_difference": 0.407, "mean_absolute_difference_as_percent_of_the_mean_size": 3.2, "mean_absolute_difference_in_changes_between_members_as_percent_of_their_mean_size": 10.5}}}, {"quantity": "the wurtzite phase's e33, in C/m²", "methods_and_checks": ["DFT, for one domain at 0 K, from structures that the learned potential PET-MAD proposed. Each functional has its own relaxations. This quantity wasn't checked against measurements in GaN."], "members": [{"member": "n = 0 (Ga48N48)", "r²SCAN+rVV10": 1.02, "r²SCAN": 0.96, "PBEsol": 0.97, "LDA": 1.03}, {"member": "n = 4 (Ga40Ca4Ti4N48)", "r²SCAN+rVV10": 1.46, "r²SCAN": 1.4, "PBEsol": 1.47, "LDA": 1.53}, {"member": "n = 8 (Ga32Ca8Ti8N48)", "r²SCAN+rVV10": 1.52, "r²SCAN": 1.41, "PBEsol": 1.54, "LDA": 1.67}], "agreement": {"margin": 0.015, "all methods": {"on_each_member's_sign": {"agree": 3, "disagree": 0}, "on_each_pair's_order": {"agree": 2, "disagree": 0, "too_close_to_tell": 1}}, "r²SCAN against r²SCAN+rVV10": {"on_each_member's_sign": {"agree": 3, "disagree": 0}, "on_each_pair's_order": {"agree": 2, "disagree": 0, "too_close_to_tell": 1}, "mean_difference": -0.0767, "mean_absolute_difference_as_percent_of_the_mean_size": 5.8, "mean_absolute_difference_in_changes_between_members_as_percent_of_their_mean_size": 10.0}, "PBEsol against r²SCAN+rVV10": {"on_each_member's_sign": {"agree": 3, "disagree": 0}, "on_each_pair's_order": {"agree": 3, "disagree": 0}, "mean_difference": -0.00667, "mean_absolute_difference_as_percent_of_the_mean_size": 2.0, "mean_absolute_difference_in_changes_between_members_as_percent_of_their_mean_size": 14.0}, "LDA against r²SCAN+rVV10": {"on_each_member's_sign": {"agree": 3, "disagree": 0}, "on_each_pair's_order": {"agree": 3, "disagree": 0}, "mean_difference": 0.0767, "mean_absolute_difference_as_percent_of_the_mean_size": 5.8, "mean_absolute_difference_in_changes_between_members_as_percent_of_their_mean_size": 28.0}}}, {"quantity": "the wurtzite phase's d33 with its plane clamped, in pm/V", "methods_and_checks": ["DFT, for one domain at 0 K, from structures that the learned potential PET-MAD proposed. Each functional has its own relaxations. This quantity wasn't checked against measurements in GaN."], "members": [{"member": "n = 0 (Ga48N48)", "r²SCAN+rVV10": 2.81, "r²SCAN": 2.67, "PBEsol": 2.85, "LDA": 2.82}, {"member": "n = 4 (Ga40Ca4Ti4N48)", "r²SCAN+rVV10": 5.32, "r²SCAN": 5.14, "PBEsol": 5.71, "LDA": 5.57}, {"member": "n = 8 (Ga32Ca8Ti8N48)", "r²SCAN+rVV10": 7.11, "r²SCAN": 6.64, "PBEsol": 7.74, "LDA": 7.93}], "agreement": {"margin": 0.05, "all methods": {"on_each_member's_sign": {"agree": 3, "disagree": 0}, "on_each_pair's_order": {"agree": 3, "disagree": 0}}, "r²SCAN against r²SCAN+rVV10": {"on_each_member's_sign": {"agree": 3, "disagree": 0}, "on_each_pair's_order": {"agree": 3, "disagree": 0}, "mean_difference": -0.263, "mean_absolute_difference_as_percent_of_the_mean_size": 5.2, "mean_absolute_difference_in_changes_between_members_as_percent_of_their_mean_size": 7.7}, "PBEsol against r²SCAN+rVV10": {"on_each_member's_sign": {"agree": 3, "disagree": 0}, "on_each_pair's_order": {"agree": 3, "disagree": 0}, "mean_difference": 0.353, "mean_absolute_difference_as_percent_of_the_mean_size": 7.0, "mean_absolute_difference_in_changes_between_members_as_percent_of_their_mean_size": 13.7}, "LDA against r²SCAN+rVV10": {"on_each_member's_sign": {"agree": 3, "disagree": 0}, "on_each_pair's_order": {"agree": 3, "disagree": 0}, "mean_difference": 0.36, "mean_absolute_difference_as_percent_of_the_mean_size": 7.1, "mean_absolute_difference_in_changes_between_members_as_percent_of_their_mean_size": 18.8}}}, {"quantity": "the wurtzite phase's thickness coupling kt², in %", "methods_and_checks": ["DFT, for one domain at 0 K, from structures that the learned potential PET-MAD proposed. Each functional has its own relaxations. This quantity wasn't checked against measurements in GaN."], "members": [{"member": "n = 0 (Ga48N48)", "r²SCAN+rVV10": 2.9, "r²SCAN": 2.6, "PBEsol": 2.7, "LDA": 2.9}, {"member": "n = 4 (Ga40Ca4Ti4N48)", "r²SCAN+rVV10": 6.2, "r²SCAN": 5.7, "PBEsol": 6.2, "LDA": 6.5}, {"member": "n = 8 (Ga32Ca8Ti8N48)", "r²SCAN+rVV10": 7.8, "r²SCAN": 6.8, "PBEsol": 8.1, "LDA": 9.1}], "agreement": {"margin": 0.15, "all methods": {"on_each_member's_sign": {"agree": 3, "disagree": 0}, "on_each_pair's_order": {"agree": 3, "disagree": 0}}, "r²SCAN against r²SCAN+rVV10": {"on_each_member's_sign": {"agree": 3, "disagree": 0}, "on_each_pair's_order": {"agree": 3, "disagree": 0}, "mean_difference": -0.6, "mean_absolute_difference_as_percent_of_the_mean_size": 10.7, "mean_absolute_difference_in_changes_between_members_as_percent_of_their_mean_size": 14.3}, "PBEsol against r²SCAN+rVV10": {"on_each_member's_sign": {"agree": 3, "disagree": 0}, "on_each_pair's_order": {"agree": 3, "disagree": 0}, "mean_difference": 0.0333, "mean_absolute_difference_as_percent_of_the_mean_size": 3.0, "mean_absolute_difference_in_changes_between_members_as_percent_of_their_mean_size": 10.2}, "LDA against r²SCAN+rVV10": {"on_each_member's_sign": {"agree": 3, "disagree": 0}, "on_each_pair's_order": {"agree": 3, "disagree": 0}, "mean_difference": 0.533, "mean_absolute_difference_as_percent_of_the_mean_size": 9.5, "mean_absolute_difference_in_changes_between_members_as_percent_of_their_mean_size": 26.5}}}, {"quantity": "the wurtzite phase's C33, in GPa", "methods_and_checks": ["DFT, for one domain at 0 K, from structures that the learned potential PET-MAD proposed. Each functional has its own relaxations. Against measurements, the stiffness of stress-free cells in r²SCAN+rVV10 had errors of −2 to +5% (5 values) in GaN."], "members": [{"member": "n = 0 (Ga48N48)", "r²SCAN+rVV10": 362.0, "r²SCAN": 359.0, "PBEsol": 343.0, "LDA": 367.0}, {"member": "n = 4 (Ga40Ca4Ti4N48)", "r²SCAN+rVV10": 274.0, "r²SCAN": 272.0, "PBEsol": 257.0, "LDA": 274.0}, {"member": "n = 8 (Ga32Ca8Ti8N48)", "r²SCAN+rVV10": 213.0, "r²SCAN": 212.0, "PBEsol": 199.0, "LDA": 210.0}], "agreement": {"margin": 1.5, "all methods": {"on_each_member's_sign": {"agree": 3, "disagree": 0}, "on_each_pair's_order": {"agree": 3, "disagree": 0}}, "r²SCAN against r²SCAN+rVV10": {"on_each_member's_sign": {"agree": 3, "disagree": 0}, "on_each_pair's_order": {"agree": 3, "disagree": 0}, "mean_difference": -2.0, "mean_absolute_difference_as_percent_of_the_mean_size": 0.7, "mean_absolute_difference_in_changes_between_members_as_percent_of_their_mean_size": 1.3}, "PBEsol against r²SCAN+rVV10": {"on_each_member's_sign": {"agree": 3, "disagree": 0}, "on_each_pair's_order": {"agree": 3, "disagree": 0}, "mean_difference": -16.7, "mean_absolute_difference_as_percent_of_the_mean_size": 5.9, "mean_absolute_difference_in_changes_between_members_as_percent_of_their_mean_size": 3.4}, "LDA against r²SCAN+rVV10": {"on_each_member's_sign": {"agree": 3, "disagree": 0}, "on_each_pair's_order": {"agree": 3, "disagree": 0}, "mean_difference": 0.667, "mean_absolute_difference_as_percent_of_the_mean_size": 0.9, "mean_absolute_difference_in_changes_between_members_as_percent_of_their_mean_size": 5.4}}}]}